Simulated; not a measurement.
{"formula": "RbPb2Cl5", "space_group": "P2_1/c", "property": "an insulator's gap by GW with its levels iterated, and r²SCAN's screening held", "method": {"name": "evGW₀, starting from the crystal as relaxed in r²SCAN+rVV10", "program": "VASP 6.6.1; our DFT code", "as_run": ["evGW₀, by VASP on top of our DFT code's G₀W₀, on the structure that r²SCAN+rVV10 relaxed in our DFT code, without spin–orbit coupling or phonons. The levels in G are iterated, while the orbitals and the screening stay r²SCAN's."], "by_quantity": ["band gap, least direct gap: evGW₀"], "in_general": "The quasiparticle levels are put back into the Green's function until they reproduce themselves, while the orbitals and the screening stay r²SCAN's. That suits s and p semiconductors, and fails where r²SCAN's bands are poor. Spin–orbit coupling and phonons are left out. On nine simple solids it missed measured gaps, with phonons' effect removed, by 0.1 eV on average and 0.4 at worst. Our DFT code calculates the first step and VASP the further cycles. Our own scripts extrapolate the first step in plane waves and k-points, add the cycles' change, and interpolate onto denser bands."}, "notes": ["evGW₀, by VASP on top of our DFT code's G₀W₀, on the structure that r²SCAN+rVV10 relaxed in our DFT code, without spin–orbit coupling or phonons. The levels in G are iterated, while the orbitals and the screening stay r²SCAN's."], "values": {"band_gap_by_evGW₀_in_eV": 5.83, "least_direct_gap_by_evGW₀_in_eV": 5.98}, "structure": {"cell": {"a": 8.969, "b": 7.933, "c": 12.452, "beta": 90.12}, "sites": [["Rb", "4e", 0.0097, 0.0602, 0.3322], ["Pb", "4e", 0.2485, 0.566, 0.4935], ["Pb", "4e", 0.4941, -0.0138, 0.6748], ["Cl", "4e", 0.0414, 0.1808, 0.0753], ["Cl", "4e", 0.2768, 0.152, 0.8102], ["Cl", "4e", 0.2712, 0.6859, 0.7212], ["Cl", "4e", 0.2825, 0.5418, 0.9985], ["Cl", "4e", 0.4569, 0.1676, 0.0966]], "relaxed_in": "r²SCAN+rVV10", "starting_structure": "a guess, made by putting other elements into another crystal's structure, and relaxing or resizing it with learned potentials"}, "notes_on_the_results": {"notes": ["Band gap by evGW₀: 5.83 eV, indirect, from Γ to the zone-boundary point k = (0, 0.5, 0.5). The least direct gap is 5.98 eV, at a point near k = (0.1, 0.28, 0.19). Here k is in the reciprocal axes of the conventional cell.", "Between the two edge states r²SCAN gives a gap of 4.07 eV, one step of GW from it gives 5.63 and evGW₀ gives 5.83.", "One step keeps only the share Z of the correction, 0.79 at the top and 0.83 at the bottom, and iterating the levels restores part of the rest.", "Convergence: the first step is our DFT code's, extrapolated in its k-mesh and basis, with a remainder that is fitted to higher cutoffs in small cells. What the cycles add to it is VASP's, on 2 k-points with the screening cut off at 100 eV. The numerical error is about ±0.11 eV, its largest part from the first step's extrapolations.", "Spin–orbit coupling narrows r²SCAN's gap by 0.64 eV, which isn't included."], "on_the_method": {"caveats": ["The numerical error is about ±0.11 eV, its largest part from the first step's extrapolations."], "uncertainty_of_the_calculation": {"band gap": "0.11 eV"}}}, "run_times": {"this_calculation": ["Our DFT code, G₀W₀@r²SCAN quasiparticle energies with their ground state, 2 runs (32 atoms): 57 s (1 k-point, 2,341 bands, 105 eV screening cutoff) and 61 s (4 k-points, 2,156 bands, 100 eV screening cutoff) on 16 vCPUs.", "Our DFT code, G₀W₀@r²SCAN quasiparticle energies with their ground state, 3 runs (32 atoms): from 57 s (1 k-point, 4,440 bands, 165 eV screening cutoff) to 4.3 min (1 k-point, 8,610 bands, 260 eV screening cutoff) on 60 vCPUs (AMD EPYC), summing to 7.1 min.", "Our DFT code, G₀W₀@r²SCAN quasiparticle energies with their ground state (32 atoms, 1 k-point, 2,156 bands, 100 eV screening cutoff): 67 s on 4 vCPUs (AMD EPYC).", "Our DFT code, r²SCAN+rVV10 single point with band energies (32 atoms, 12 k-points, bands at 1 k-point): 22 s on 16 vCPUs (Intel Xeon).", "Our DFT code, r²SCAN single point (32 atoms, 12 k-points): 28 s on 4 vCPUs (AMD EPYC).", "Our DFT code, r²SCAN single point (32 atoms, 48 k-points): 59 s on 16 vCPUs (Intel Xeon).", "Our DFT code, r²SCAN single point with band energies, 6 runs (32 atoms, 12 k-points): from 7 s (bands at 3 k-points) to 47 s (bands at 30 k-points) on 16 vCPUs, summing to 1.9 min.", "Our DFT code, r²SCAN+SOC single point with band energies (32 atoms, 12 k-points, with a search for the band edges over many further k-points): 66 s on 16 vCPUs (AMD EPYC)."]}}